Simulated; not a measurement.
{"formula": "C2H5FeN2O3S", "space_group": "C2/c", "property": "band gap", "method": {"name": "HSE06, without phonons or spin–orbit coupling", "program": "dft", "known_error": "In our tests on 44 magnetic insulators of 3d metals, HSE06 missed the measured gap, mostly an edge of absorption, by 0.7 eV on average, and was usually too wide."}, "notes": ["Excitations within a partly filled d shell can absorb light far below this gap.", "Coordinates of k are in the reciprocal axes of the conventional cell.", "The remaining notes are on the crystal's structure and ground state.", "r²SCAN+rVV10 can choose the wrong magnetic order, or give one to a crystal that really has none."], "caution": "Some of these results are doubtful; see the notes after them.", "structure": {"cell": {"a": 16.413, "b": 4.968, "c": 14.618, "beta": 95.9}, "sites": [["Fe", "8f", 0.0639, 0.0095, 0.0641], ["C", "8f", 0.1108, 0.1342, 0.8517], ["C", "8f", 0.189, 0.2998, 0.8586], ["O", "8f", 0.0789, 0.3686, 0.2122], ["O", "8f", 0.201, 0.3265, 0.5713], ["O", "8f", 0.2343, 0.2347, 0.7839], ["N", "8f", 0.0661, 0.2258, 0.1492], ["N", "8f", 0.1418, 0.1961, 0.5603], ["H", "8f", 0.0766, 0.1664, 0.7845], ["H", "8f", 0.123, 0.0801, 0.3613], ["H", "8f", 0.1738, 0.514, 0.8566], ["H", "8f", 0.2259, 0.2595, 0.9239], ["H", "8f", 0.2464, 0.4035, 0.7532], ["S", "8f", 0.0455, 0.2543, 0.9369]], "relaxed_in": "r²SCAN+rVV10", "starting_structure": "a measured one from the Crystallography Open Database"}, "values": {"band_gap_eV": 3.19, "gap_type": "indirect", "valence_top_at": "zone-boundary point k = (0.5, 0.5, 0)", "conduction_bottom_at": "zone-boundary point k = (1, 0, 0)", "least_direct_gap_eV": 3.4, "least_direct_gap_at": "zone-boundary point k = (0.5, 0.5, 0)"}, "ground_state": {"method": "r²SCAN+rVV10", "program": "dft", "energy_above_hull_meV_per_atom": 457, "band_gap_eV": 1.76, "magnetic_order": "antiferromagnetic"}, "notes_on_the_results": {"notes": ["The moments change markedly in HSE06: one on Fe is 2.18 μB, against 0.96 μB in r²SCAN+rVV10.", "The remaining notes are on the crystal's structure and ground state.", "Its volume ends 6% smaller than in the measured structure from which it began. The calculation leaves out thermal and zero-point expansion."]}, "run_times": {"this_property": ["HSE06 single point with band energies (56 atoms, 15 k-points, bands at 5 k-points, spin-polarised): 3.0 min on 16 vCPUs (Intel Xeon)."]}}